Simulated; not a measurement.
{"series": "dissociative adsorption, as the site changes (reaction: PH₂C(CH₃)₃(g) → PHC(CH₃)₃* + H*; crystal: InP; face: (110); cover of the other sites: none)", "what_changes": "the site", "about": "These values are gathered from the members' own records, and the series may have further members that aren't given here. A pair of members is compared in the methods that have both. The methods disagree on it if two put it in opposite orders, each by more than any stated margin, and it's otherwise too close to tell if one is within that margin. Signs are counted likewise. A percentage is null where the mean size is within the margin. Agreement between methods doesn't show that they're right.", "quantities": [{"quantity": "the barrier from the lowest earlier minimum on the surface to the saddle, in eV", "methods_and_checks": ["Plane-wave PAW DFT on slabs in VASP 6.6.1, with no zero-point terms. A learned potential proposed the structures, r²SCAN+rVV10 converged them, and any other method is a single point on those. This sort of step missed our check against measurements. Against 3 measured activation energies of hydrides' and HCl's sticking on Si(001) and Ge(001), with zero-point terms added and the lowest of our mechanisms for each, r²SCAN+rVV10 was off by 0.33 eV on average (98% of their mean size), and too low in each. On the same structures the error was 0.26 eV (77%) in HSE06-D3(BJ), 0.21 eV (62%) in rev-vdW-DF2, 0.19 eV (57%) in RPBE. An apparent activation energy of sticking is only a rough measure of the saddle's energy from the gas. These checks, and any counts of repeated searches, are from calculations in our DFT code, another code. On our DFT code's structures for 81 cases, VASP's barriers and energies differed from that code's by a mean 0.016 eV in r²SCAN+rVV10 (1.4% of their mean size), by 0.009 eV or less in HSE06-D3(BJ) and RPBE (under 1%), and by 0.031 eV in rev-vdW-DF2 (3%). In the 38 quickest of 64 cases that were repeated whole, r²SCAN+rVV10's values differed by a median 0.013 eV (1%). But three of those searches ended with another path or site, and had values up to fourfold, or 1.5 eV, apart. RPBE has no dispersion term, so can put a state that dispersion binds, as it does a large adsorbed molecule, far too high. The methods' agreement is therefore also counted without it."], "members": [{"member": "at two bonded surface atoms (bare In and bare P)", "r²SCAN+rVV10": 1.33, "HSE06-D3(BJ)": 1.4, "rev-vdW-DF2": 1.27, "RPBE": 1.2}, {"member": "at two top atoms that face each other across a trough (bare In and bare P)", "r²SCAN+rVV10": 0.67, "HSE06-D3(BJ)": 0.69, "rev-vdW-DF2": 0.61, "RPBE": 0.64}], "agreement": {"margin": 0.03, "all methods but RPBE": {"on_each_member's_sign": {"agree": 2, "disagree": 0}, "on_each_pair's_order": {"agree": 1, "disagree": 0}}, "all methods": {"on_each_member's_sign": {"agree": 2, "disagree": 0}, "on_each_pair's_order": {"agree": 1, "disagree": 0}}, "HSE06-D3(BJ) against r²SCAN+rVV10": {"on_each_member's_sign": {"agree": 2, "disagree": 0}, "on_each_pair's_order": {"agree": 1, "disagree": 0}, "mean_difference": 0.045, "mean_absolute_difference_as_percent_of_the_mean_size": 4.5, "mean_absolute_difference_in_changes_between_members_as_percent_of_their_mean_size": 7.6}, "rev-vdW-DF2 against r²SCAN+rVV10": {"on_each_member's_sign": {"agree": 2, "disagree": 0}, "on_each_pair's_order": {"agree": 1, "disagree": 0}, "mean_difference": -0.06, "mean_absolute_difference_as_percent_of_the_mean_size": 6.0, "mean_absolute_difference_in_changes_between_members_as_percent_of_their_mean_size": 0.0}, "RPBE against r²SCAN+rVV10": {"on_each_member's_sign": {"agree": 2, "disagree": 0}, "on_each_pair's_order": {"agree": 1, "disagree": 0}, "mean_difference": -0.08, "mean_absolute_difference_as_percent_of_the_mean_size": 8.0, "mean_absolute_difference_in_changes_between_members_as_percent_of_their_mean_size": 15.2}}}, {"quantity": "the largest rise on the whole way from the reactants to the products, any desorption included, in eV", "methods_and_checks": ["Plane-wave PAW DFT on slabs in VASP 6.6.1, with no zero-point terms. A learned potential proposed the structures, r²SCAN+rVV10 converged them, and any other method is a single point on those. This sort of step missed our check against measurements. Against 3 measured activation energies of hydrides' and HCl's sticking on Si(001) and Ge(001), with zero-point terms added and the lowest of our mechanisms for each, r²SCAN+rVV10 was off by 0.33 eV on average (98% of their mean size), and too low in each. On the same structures the error was 0.26 eV (77%) in HSE06-D3(BJ), 0.21 eV (62%) in rev-vdW-DF2, 0.19 eV (57%) in RPBE. An apparent activation energy of sticking is only a rough measure of the saddle's energy from the gas. These checks, and any counts of repeated searches, are from calculations in our DFT code, another code. On our DFT code's structures for 81 cases, VASP's barriers and energies differed from that code's by a mean 0.016 eV in r²SCAN+rVV10 (1.4% of their mean size), by 0.009 eV or less in HSE06-D3(BJ) and RPBE (under 1%), and by 0.031 eV in rev-vdW-DF2 (3%). In the 38 quickest of 64 cases that were repeated whole, r²SCAN+rVV10's values differed by a median 0.013 eV (1%). But three of those searches ended with another path or site, and had values up to fourfold, or 1.5 eV, apart. RPBE has no dispersion term, so can put a state that dispersion binds, as it does a large adsorbed molecule, far too high. The methods' agreement is therefore also counted without it."], "members": [{"member": "at two bonded surface atoms (bare In and bare P)", "r²SCAN+rVV10": 1.33, "HSE06-D3(BJ)": 1.4, "rev-vdW-DF2": 1.27, "RPBE": 1.2}, {"member": "at two top atoms that face each other across a trough (bare In and bare P)", "r²SCAN+rVV10": 0.67, "HSE06-D3(BJ)": 0.69, "rev-vdW-DF2": 0.61, "RPBE": 0.64}], "agreement": {"margin": 0.03, "all methods but RPBE": {"on_each_member's_sign": {"agree": 2, "disagree": 0}, "on_each_pair's_order": {"agree": 1, "disagree": 0}}, "all methods": {"on_each_member's_sign": {"agree": 2, "disagree": 0}, "on_each_pair's_order": {"agree": 1, "disagree": 0}}, "HSE06-D3(BJ) against r²SCAN+rVV10": {"on_each_member's_sign": {"agree": 2, "disagree": 0}, "on_each_pair's_order": {"agree": 1, "disagree": 0}, "mean_difference": 0.045, "mean_absolute_difference_as_percent_of_the_mean_size": 4.5, "mean_absolute_difference_in_changes_between_members_as_percent_of_their_mean_size": 7.6}, "rev-vdW-DF2 against r²SCAN+rVV10": {"on_each_member's_sign": {"agree": 2, "disagree": 0}, "on_each_pair's_order": {"agree": 1, "disagree": 0}, "mean_difference": -0.06, "mean_absolute_difference_as_percent_of_the_mean_size": 6.0, "mean_absolute_difference_in_changes_between_members_as_percent_of_their_mean_size": 0.0}, "RPBE against r²SCAN+rVV10": {"on_each_member's_sign": {"agree": 2, "disagree": 0}, "on_each_pair's_order": {"agree": 1, "disagree": 0}, "mean_difference": -0.08, "mean_absolute_difference_as_percent_of_the_mean_size": 8.0, "mean_absolute_difference_in_changes_between_members_as_percent_of_their_mean_size": 15.2}}}, {"quantity": "the saddle's energy from the gas, in eV", "methods_and_checks": ["Plane-wave PAW DFT on slabs in VASP 6.6.1, with no zero-point terms. A learned potential proposed the structures, r²SCAN+rVV10 converged them, and any other method is a single point on those. This sort of step missed our check against measurements. Against 3 measured activation energies of hydrides' and HCl's sticking on Si(001) and Ge(001), with zero-point terms added and the lowest of our mechanisms for each, r²SCAN+rVV10 was off by 0.33 eV on average (98% of their mean size), and too low in each. On the same structures the error was 0.26 eV (77%) in HSE06-D3(BJ), 0.21 eV (62%) in rev-vdW-DF2, 0.19 eV (57%) in RPBE. An apparent activation energy of sticking is only a rough measure of the saddle's energy from the gas. These checks, and any counts of repeated searches, are from calculations in our DFT code, another code. On our DFT code's structures for 81 cases, VASP's barriers and energies differed from that code's by a mean 0.016 eV in r²SCAN+rVV10 (1.4% of their mean size), by 0.009 eV or less in HSE06-D3(BJ) and RPBE (under 1%), and by 0.031 eV in rev-vdW-DF2 (3%). In the 38 quickest of 64 cases that were repeated whole, r²SCAN+rVV10's values differed by a median 0.013 eV (1%). But three of those searches ended with another path or site, and had values up to fourfold, or 1.5 eV, apart. RPBE has no dispersion term, so can put a state that dispersion binds, as it does a large adsorbed molecule, far too high. The methods' agreement is therefore also counted without it."], "members": [{"member": "at two bonded surface atoms (bare In and bare P)", "r²SCAN+rVV10": 0.16, "HSE06-D3(BJ)": 0.04, "rev-vdW-DF2": 0.23, "RPBE": 0.93}, {"member": "at two top atoms that face each other across a trough (bare In and bare P)", "r²SCAN+rVV10": -0.5, "HSE06-D3(BJ)": -0.65, "rev-vdW-DF2": -0.43, "RPBE": 0.36}], "agreement": {"margin": 0.03, "all methods but RPBE": {"on_each_member's_sign": {"agree": 2, "disagree": 0}, "on_each_pair's_order": {"agree": 1, "disagree": 0}}, "all methods": {"on_each_member's_sign": {"agree": 1, "disagree": 1}, "on_each_pair's_order": {"agree": 1, "disagree": 0}}, "HSE06-D3(BJ) against r²SCAN+rVV10": {"on_each_member's_sign": {"agree": 2, "disagree": 0}, "on_each_pair's_order": {"agree": 1, "disagree": 0}, "mean_difference": -0.135, "mean_absolute_difference_as_percent_of_the_mean_size": 40.9, "mean_absolute_difference_in_changes_between_members_as_percent_of_their_mean_size": 4.5}, "rev-vdW-DF2 against r²SCAN+rVV10": {"on_each_member's_sign": {"agree": 2, "disagree": 0}, "on_each_pair's_order": {"agree": 1, "disagree": 0}, "mean_difference": 0.07, "mean_absolute_difference_as_percent_of_the_mean_size": 21.2, "mean_absolute_difference_in_changes_between_members_as_percent_of_their_mean_size": 0.0}, "RPBE against r²SCAN+rVV10": {"on_each_member's_sign": {"agree": 1, "disagree": 1}, "on_each_pair's_order": {"agree": 1, "disagree": 0}, "mean_difference": 0.815, "mean_absolute_difference_as_percent_of_the_mean_size": 247.0, "mean_absolute_difference_in_changes_between_members_as_percent_of_their_mean_size": 13.6}}}, {"quantity": "the adsorption energy, in eV", "methods_and_checks": ["Plane-wave PAW DFT on slabs in VASP 6.6.1, with no zero-point terms. A learned potential proposed the structures, r²SCAN+rVV10 converged them, and any other method is a single point on those. This sort of step missed our check against measurements. Against 3 measured activation energies of hydrides' and HCl's sticking on Si(001) and Ge(001), with zero-point terms added and the lowest of our mechanisms for each, r²SCAN+rVV10 was off by 0.33 eV on average (98% of their mean size), and too low in each. On the same structures the error was 0.26 eV (77%) in HSE06-D3(BJ), 0.21 eV (62%) in rev-vdW-DF2, 0.19 eV (57%) in RPBE. An apparent activation energy of sticking is only a rough measure of the saddle's energy from the gas. These checks, and any counts of repeated searches, are from calculations in our DFT code, another code. On our DFT code's structures for 81 cases, VASP's barriers and energies differed from that code's by a mean 0.016 eV in r²SCAN+rVV10 (1.4% of their mean size), by 0.009 eV or less in HSE06-D3(BJ) and RPBE (under 1%), and by 0.031 eV in rev-vdW-DF2 (3%). In the 38 quickest of 64 cases that were repeated whole, r²SCAN+rVV10's values differed by a median 0.013 eV (1%). But three of those searches ended with another path or site, and had values up to fourfold, or 1.5 eV, apart. RPBE has no dispersion term, so can put a state that dispersion binds, as it does a large adsorbed molecule, far too high. The methods' agreement is therefore also counted without it."], "members": [{"member": "at two bonded surface atoms (bare In and bare P)", "r²SCAN+rVV10": -1.17, "HSE06-D3(BJ)": -1.35, "rev-vdW-DF2": -1.04, "RPBE": -0.27}, {"member": "at two top atoms that face each other across a trough (bare In and bare P)", "r²SCAN+rVV10": -1.17, "HSE06-D3(BJ)": -1.34, "rev-vdW-DF2": -1.04, "RPBE": -0.29}], "agreement": {"margin": 0.03, "all methods but RPBE": {"on_each_member's_sign": {"agree": 2, "disagree": 0}, "on_each_pair's_order": {"agree": 0, "disagree": 0, "too_close_to_tell": 1}}, "all methods": {"on_each_member's_sign": {"agree": 2, "disagree": 0}, "on_each_pair's_order": {"agree": 0, "disagree": 0, "too_close_to_tell": 1}}, "HSE06-D3(BJ) against r²SCAN+rVV10": {"on_each_member's_sign": {"agree": 2, "disagree": 0}, "on_each_pair's_order": {"agree": 0, "disagree": 0, "too_close_to_tell": 1}, "mean_difference": -0.175, "mean_absolute_difference_as_percent_of_the_mean_size": 15.0, "mean_absolute_difference_in_changes_between_members_as_percent_of_their_mean_size": null}, "rev-vdW-DF2 against r²SCAN+rVV10": {"on_each_member's_sign": {"agree": 2, "disagree": 0}, "on_each_pair's_order": {"agree": 0, "disagree": 0, "too_close_to_tell": 1}, "mean_difference": 0.13, "mean_absolute_difference_as_percent_of_the_mean_size": 11.1, "mean_absolute_difference_in_changes_between_members_as_percent_of_their_mean_size": null}, "RPBE against r²SCAN+rVV10": {"on_each_member's_sign": {"agree": 2, "disagree": 0}, "on_each_pair's_order": {"agree": 0, "disagree": 0, "too_close_to_tell": 1}, "mean_difference": 0.89, "mean_absolute_difference_as_percent_of_the_mean_size": 76.1, "mean_absolute_difference_in_changes_between_members_as_percent_of_their_mean_size": null}}}, {"quantity": "the reaction energy, in eV", "methods_and_checks": ["Plane-wave PAW DFT on slabs in VASP 6.6.1, with no zero-point terms. A learned potential proposed the structures, r²SCAN+rVV10 converged them, and any other method is a single point on those. This sort of step missed our check against measurements. Against 3 measured activation energies of hydrides' and HCl's sticking on Si(001) and Ge(001), with zero-point terms added and the lowest of our mechanisms for each, r²SCAN+rVV10 was off by 0.33 eV on average (98% of their mean size), and too low in each. On the same structures the error was 0.26 eV (77%) in HSE06-D3(BJ), 0.21 eV (62%) in rev-vdW-DF2, 0.19 eV (57%) in RPBE. An apparent activation energy of sticking is only a rough measure of the saddle's energy from the gas. These checks, and any counts of repeated searches, are from calculations in our DFT code, another code. On our DFT code's structures for 81 cases, VASP's barriers and energies differed from that code's by a mean 0.016 eV in r²SCAN+rVV10 (1.4% of their mean size), by 0.009 eV or less in HSE06-D3(BJ) and RPBE (under 1%), and by 0.031 eV in rev-vdW-DF2 (3%). In the 38 quickest of 64 cases that were repeated whole, r²SCAN+rVV10's values differed by a median 0.013 eV (1%). But three of those searches ended with another path or site, and had values up to fourfold, or 1.5 eV, apart. RPBE has no dispersion term, so can put a state that dispersion binds, as it does a large adsorbed molecule, far too high. The methods' agreement is therefore also counted without it."], "members": [{"member": "at two bonded surface atoms (bare In and bare P)", "r²SCAN+rVV10": -0.89, "HSE06-D3(BJ)": -1.08, "rev-vdW-DF2": -0.81, "RPBE": -0.04}, {"member": "at two top atoms that face each other across a trough (bare In and bare P)", "r²SCAN+rVV10": -0.61, "HSE06-D3(BJ)": -0.78, "rev-vdW-DF2": -0.55, "RPBE": 0.21}], "agreement": {"margin": 0.03, "all methods but RPBE": {"on_each_member's_sign": {"agree": 2, "disagree": 0}, "on_each_pair's_order": {"agree": 1, "disagree": 0}}, "all methods": {"on_each_member's_sign": {"agree": 1, "disagree": 1}, "on_each_pair's_order": {"agree": 1, "disagree": 0}}, "HSE06-D3(BJ) against r²SCAN+rVV10": {"on_each_member's_sign": {"agree": 2, "disagree": 0}, "on_each_pair's_order": {"agree": 1, "disagree": 0}, "mean_difference": -0.18, "mean_absolute_difference_as_percent_of_the_mean_size": 24.0, "mean_absolute_difference_in_changes_between_members_as_percent_of_their_mean_size": 7.1}, "rev-vdW-DF2 against r²SCAN+rVV10": {"on_each_member's_sign": {"agree": 2, "disagree": 0}, "on_each_pair's_order": {"agree": 1, "disagree": 0}, "mean_difference": 0.07, "mean_absolute_difference_as_percent_of_the_mean_size": 9.3, "mean_absolute_difference_in_changes_between_members_as_percent_of_their_mean_size": 7.1}, "RPBE against r²SCAN+rVV10": {"on_each_member's_sign": {"agree": 1, "disagree": 1}, "on_each_pair's_order": {"agree": 1, "disagree": 0}, "mean_difference": 0.835, "mean_absolute_difference_as_percent_of_the_mean_size": 111.3, "mean_absolute_difference_in_changes_between_members_as_percent_of_their_mean_size": 10.7}}}]}